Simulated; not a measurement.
{"material": "amorphous SiO₂/largely crystalline HfO₂ with an oxide layer of 75% U and 25% Be", "family": "dipole layers between amorphous silica and largely crystalline hafnia", "design": {"dopant": "Be", "codopant": "U", "share": 75}, "added_cations_1e14_per_cm2": {"Be": 1.81, "U": 5.44}, "method": "Learned potentials made this structure. NEP89 quenched the two films, and PET-MAD relaxed them, and then, with every mass set to 25 u, melted the middle of the stack at 5000 K, held it at 3200 K for 4.5 ps, cooled it to 1400 K in 9 ps and then to 100 K, and relaxed it. r²SCAN at 500 eV (PAW, Γ point, dipole correction) then relaxed it for up to 12 steps, towards 0.12 eV/Å. Atoms tagged 0 stayed where the potentials put them, and those tagged 2 moved as one body. The undoped stacks' and crystalline oxides' values were calculated beforehand in the DFT code, with the same PAW files. A threshold shift is the vacuum step of a blank, which is the same stack with a layer of HfO₂, less this stack's.", "check_against_measurements": "This method missed its check: for six elements, differences between mean shifts were 0.32 V off, where 0.25 was allowed and predicting no change gives 0.44. That supports a large change's direction, and not its size. The other quantities are unchecked. No measured shift was compared for Be. No measured shift was compared for U.", "limits": "There is no silicon channel, gate metal or fixed charge, and the layer was put at the interface by hand. The potentials have no explicit long-range electrostatics. PET-MAD's energies favour large dipoles more than r²SCAN's do, so it probably exaggerates differences between layers. The slab's free faces can set its gap. The melt's height is fixed by an assumed volume for each oxide, which the added thickness mostly repeats.", "note": "This is one small glass. Its step scatters from glass to glass by 0.6 to 1.2 V, depending on the layer, so only the mean of many is a prediction. A state's shares are as the DFT code divides it among the atoms, and another division would give other shares.", "zero_of_the_shifts": "The blank only adds HfO₂ to HfO₂, which should shift nothing, yet its vacuum step lies 0.26 ± 0.05 V from that of the stack with no layer, for an unknown cause. So the zero of these shifts is unsure by about that much, and those from the blank were mostly more negative than the measured ones. This layer's mean shift is negative from the blank and positive from the stack with no layer, so the calculation doesn't show which way it moves a threshold.", "threshold_shift_of_all_cells_V": {"mean": -0.044, "standard_error": 0.062, "cells": 123, "mean_from_the_stack_with_no_layer": 0.228}, "r2SCAN": {"vacuum_step_hafnia_less_silica_eV": -1.473, "slab_gap_eV": 0.853, "highest_filled_state_shares": {"O": 0.94, "Si": 0.04, "Hf": 0.0, "Be": 0.02, "U": 0.0}, "lowest_empty_state_shares": {"O": 0.09, "Si": 0.0, "Hf": 0.0, "Be": 0.0, "U": 0.91}, "threshold_shift_V": -0.217, "largest_force_left_eV_per_angstrom": 0.073, "dopants": {"Be": {"effective_coordination_number": 2.73, "oxygen_bond_angstrom": 1.509, "share_of_its_oxygens_on_Si": 1.0, "share_of_its_oxygens_on_Hf": 0.0}, "U": {"effective_coordination_number": 4.28, "oxygen_bond_angstrom": 2.008, "share_of_its_oxygens_on_Si": 0.38, "share_of_its_oxygens_on_Hf": 0.45}}, "Si_O_Si_bridges": 39, "oxygens_on_one_Si": 18, "O_O_bonds": 0}, "structure_from_the_learned_potentials": {"cell_angstrom": [10.5, 10.5, 30.0], "elements": "O O O O O O O O O Si O O Si Si O Si Si Si O O O O O O O Si O O O O O Si O O O O O O O O O O Si Si Si O Si O O O Si O O O Si Si O O Si Si Si O Si O Si Si O O Si O Si Si O Hf O O O O O O O Hf Hf O O O Hf Hf O Hf O O O Hf Hf O Hf O O O Hf O O O O O O Hf O O O O Hf O O Hf O Hf Hf O O O O Hf O Hf O O O O O Hf O Hf Hf O Hf Hf O Hf O Hf O O Be U O O O O Be U U O O O O O O O O O U U U O O O O O O O", "tags": "1001000100101011101011011101100011011110001100100000001011101111101100002221211212211121211222111111121212112122211111221221121112222212212221221111111111111111111111111111", "positions_angstrom": [[1.786, 1.755, 10.735], [7.977, 2.748, 6.992], [0.426, 9.484, 7.574], [2.842, 2.652, 15.272], [2.584, 2.646, 5.864], [4.185, 0.449, 6.326], [9.515, 9.741, 5.388], [1.266, 7.843, 11.308], [2.039, 4.202, 7.891], [7.746, 1.691, 8.188], [0.048, 0.067, 12.062], [6.371, 1.012, 7.731], [2.381, 0.723, 9.595], [0.568, 9.525, 5.948], [3.46, 4.903, 16.583], [5.224, 4.822, 9.762], [1.364, 6.284, 11.418], [9.56, 9.828, 8.362], [3.6, 8.262, 10.132], [1.297, 8.131, 5.45], [8.483, 6.176, 10.26], [3.981, 0.417, 9.844], [8.597, 4.931, 5.75], [9.165, 8.102, 12.094], [7.433, 2.044, 9.792], [0.564, 1.624, 11.83], [0.085, 3.268, 6.362], [5.962, 9.282, 10.652], [5.538, 5.507, 11.209], [8.351, 9.051, 7.607], [9.152, 0.88, 8.192], [5.559, 10.349, 6.984], [6.607, 7.835, 18.755], [10.437, 5.732, 11.973], [2.138, 6.81, 7.626], [0.986, 2.247, 13.301], [9.409, 9.429, 9.901], [5.712, 1.078, 11.793], [1.632, 5.569, 9.996], [9.245, 4.48, 8.334], [2.243, 1.184, 8.017], [7.773, 6.522, 7.702], [9.063, 6.535, 11.745], [1.708, 1.663, 14.646], [9.147, 3.828, 6.826], [1.614, 5.299, 5.568], [6.094, 2.309, 10.842], [8.038, 7.598, 5.365], [1.598, 0.23, 5.615], [6.657, 4.666, 8.961], [1.607, 3.85, 6.372], [4.051, 5.562, 8.884], [10.165, 6.702, 6.73], [6.602, 9.758, 5.844], [6.39, 10.077, 11.972], [1.216, 6.734, 6.291], [6.308, 5.572, 17.293], [5.564, 8.293, 15.773], [4.622, 9.394, 9.722], [2.69, 1.112, 6.447], [5.068, 8.23, 14.228], [1.573, 9.892, 9.798], [9.375, 9.603, 11.506], [6.516, 0.158, 16.329], [2.785, 6.199, 17.343], [8.066, 5.465, 8.882], [4.947, 3.214, 10.161], [7.982, 10.36, 11.967], [8.619, 6.443, 6.329], [5.19, 9.317, 8.216], [2.451, 5.576, 8.639], [8.099, 9.102, 5.995], [5.64, 3.956, 22.818], [4.17, 7.456, 24.205], [2.874, 2.209, 24.58], [1.715, 2.952, 17.963], [5.317, 9.206, 24.631], [0.813, 1.125, 15.934], [3.36, 9.924, 16.538], [8.169, 3.957, 22.628], [9.408, 0.114, 18.558], [6.756, 5.706, 23.109], [1.506, 2.209, 23.105], [9.488, 1.977, 20.298], [9.346, 5.739, 20.906], [9.996, 4.048, 19.073], [1.507, 9.208, 23.103], [3.623, 2.86, 17.104], [0.068, 2.206, 24.632], [7.281, 3.978, 16.792], [6.85, 5.906, 20.788], [2.875, 9.21, 24.578], [2.874, 5.712, 24.579], [4.17, 0.456, 24.208], [8.549, 3.773, 20.501], [1.43, 0.465, 18.967], [3.173, 3.858, 20.645], [1.682, 5.324, 20.923], [1.749, 9.417, 21.013], [3.803, 6.739, 18.495], [5.607, 5.649, 19.153], [2.92, 7.458, 22.621], [7.028, 9.159, 21.054], [5.315, 5.705, 24.63], [7.016, 4.117, 14.776], [8.124, 5.709, 24.584], [7.062, 2.168, 20.978], [5.729, 2.185, 19.277], [0.39, 3.958, 22.819], [8.367, 8.417, 16.518], [0.391, 7.458, 22.818], [0.068, 9.208, 24.631], [9.421, 7.457, 24.211], [2.73, 7.203, 16.091], [0.56, 8.341, 14.745], [0.316, 5.781, 19.556], [5.703, 2.75, 17.096], [0.421, 9.221, 19.369], [4.169, 3.955, 24.209], [8.17, 0.457, 22.626], [9.485, 9.184, 20.731], [8.126, 2.209, 24.585], [8.172, 7.456, 22.626], [3.041, 0.575, 20.357], [4.505, 4.192, 13.576], [6.757, 2.208, 23.11], [6.742, 0.436, 19.003], [0.571, 8.717, 17.263], [4.364, 3.969, 18.947], [2.92, 0.458, 22.622], [5.642, 0.458, 22.818], [9.423, 0.456, 24.209], [0.391, 0.457, 22.814], [1.505, 5.709, 23.105], [3.244, 7.625, 20.488], [5.317, 2.206, 24.635], [6.758, 9.207, 23.108], [8.219, 0.35, 20.447], [5.644, 7.456, 22.817], [9.42, 3.957, 24.212], [8.126, 9.21, 24.583], [8.141, 7.512, 20.522], [2.917, 3.958, 22.624], [0.067, 5.708, 24.633], [2.148, 8.654, 10.402], [0.021, 1.869, 18.076], [7.134, 3.207, 11.784], [1.868, 2.302, 20.951], [4.227, 5.8, 20.769], [2.409, 0.301, 14.09], [8.421, 2.621, 11.075], [2.042, 9.287, 15.472], [6.442, 9.27, 17.417], [7.08, 3.869, 19.06], [9.489, 7.324, 18.857], [5.902, 9.266, 13.294], [2.59, 5.792, 12.396], [8.981, 5.609, 16.38], [4.418, 2.155, 20.852], [8.948, 2.629, 17.158], [1.303, 5.404, 14.709], [3.951, 1.364, 18.523], [3.06, 5.663, 14.352], [9.911, 7.228, 16.585], [6.291, 4.886, 13.09], [4.122, 9.319, 20.072], [1.194, 5.877, 17.625], [5.23, 6.594, 13.925], [7.992, 5.931, 12.821], [3.474, 8.293, 14.004], [1.511, 7.516, 19.533], [9.824, 2.475, 11.276]]}, "structure_after_r2SCAN": {"cell_angstrom": [10.5, 10.5, 30.0], "elements": "O O O O O O O O O Si O O Si Si O Si Si Si O O O O O O O Si O O O O O Si O O O O O O O O O O Si Si Si O Si O O O Si O O O Si Si O O Si Si Si O Si O Si Si O O Si O Si Si O Hf O O O O O O O Hf Hf O O O Hf Hf O Hf O O O Hf Hf O Hf O O O Hf O O O O O O Hf O O O O Hf O O Hf O Hf Hf O O O O Hf O Hf O O O O O Hf O Hf Hf O Hf Hf O Hf O Hf O O Be U O O O O Be U U O O O O O O O O O U U U O O O O O O O", "tags": "1001000100101011101011011101100011011110001100100000001011101111101100002221211212211121211222111111121212112122211111221221121112222212212221221111111111111111111111111111", "positions_angstrom": [[1.808, 1.819, 10.71], [7.977, 2.748, 6.992], [0.426, 9.484, 7.574], [2.826, 2.868, 15.146], [2.584, 2.646, 5.864], [4.185, 0.449, 6.326], [9.515, 9.741, 5.388], [1.276, 7.878, 11.313], [2.039, 4.202, 7.891], [7.746, 1.691, 8.188], [0.039, 0.177, 12.049], [6.371, 1.012, 7.731], [2.387, 0.754, 9.592], [0.568, 9.525, 5.948], [3.475, 5.107, 16.446], [5.228, 4.846, 9.746], [1.341, 6.317, 11.387], [9.56, 9.828, 8.362], [3.603, 8.292, 10.138], [1.297, 8.131, 5.45], [8.48, 6.199, 10.256], [3.987, 0.443, 9.842], [8.597, 4.931, 5.75], [9.174, 8.181, 12.077], [7.416, 2.072, 9.782], [0.551, 1.732, 11.761], [0.085, 3.268, 6.362], [5.967, 9.327, 10.649], [5.557, 5.589, 11.173], [8.351, 9.051, 7.607], [9.152, 0.88, 8.192], [5.559, 10.349, 6.984], [6.669, 7.981, 18.642], [10.42, 5.79, 11.974], [2.138, 6.81, 7.626], [0.915, 2.448, 13.208], [9.427, 9.445, 9.902], [5.712, 1.134, 11.791], [1.6, 5.589, 9.979], [9.245, 4.48, 8.334], [2.243, 1.184, 8.017], [7.773, 6.522, 7.702], [9.065, 6.619, 11.717], [1.672, 1.893, 14.54], [9.147, 3.828, 6.826], [1.614, 5.299, 5.568], [6.094, 2.358, 10.837], [8.038, 7.598, 5.365], [1.598, 0.23, 5.615], [6.657, 4.666, 8.961], [1.607, 3.85, 6.372], [4.051, 5.562, 8.884], [10.165, 6.702, 6.73], [6.602, 9.758, 5.844], [6.407, 10.148, 11.944], [1.216, 6.734, 6.291], [6.312, 5.742, 17.118], [5.498, 8.474, 15.752], [4.623, 9.421, 9.717], [2.69, 1.112, 6.447], [5.076, 8.348, 14.191], [1.572, 9.933, 9.828], [9.387, 9.686, 11.491], [6.641, 0.282, 16.18], [2.804, 6.394, 17.233], [8.066, 5.465, 8.882], [4.934, 3.262, 10.188], [7.992, 10.444, 11.926], [8.619, 6.443, 6.329], [5.19, 9.317, 8.216], [2.451, 5.576, 8.639], [8.099, 9.102, 5.995], [5.691, 4.164, 22.674], [4.221, 7.664, 24.061], [2.925, 2.417, 24.436], [1.763, 3.168, 17.856], [5.368, 9.414, 24.486], [0.789, 1.368, 15.837], [3.318, 10.168, 16.322], [8.22, 4.165, 22.484], [9.44, 0.324, 18.437], [6.807, 5.914, 22.964], [1.557, 2.417, 22.961], [9.522, 2.198, 20.148], [9.414, 5.955, 20.789], [10.007, 4.257, 18.923], [1.558, 9.416, 22.959], [3.652, 3.032, 16.978], [0.119, 2.414, 24.488], [7.313, 4.159, 16.678], [6.935, 6.054, 20.634], [2.926, 9.419, 24.434], [2.924, 5.92, 24.435], [4.221, 0.664, 24.064], [8.554, 4.006, 20.366], [1.462, 0.673, 18.82], [3.236, 4.049, 20.511], [1.761, 5.536, 20.771], [1.786, 9.632, 20.857], [3.826, 6.923, 18.368], [5.657, 5.844, 19.006], [2.971, 7.666, 22.476], [7.072, 9.368, 20.896], [5.366, 5.913, 24.486], [7.085, 4.209, 14.655], [8.175, 5.917, 24.44], [7.105, 2.374, 20.816], [5.769, 2.369, 19.121], [0.441, 4.166, 22.674], [8.366, 8.553, 16.407], [0.442, 7.666, 22.673], [0.119, 9.416, 24.486], [9.472, 7.665, 24.066], [2.724, 7.41, 15.995], [0.522, 8.459, 14.638], [0.363, 5.971, 19.452], [5.737, 2.919, 16.936], [0.467, 9.424, 19.233], [4.22, 4.163, 24.064], [8.221, 0.666, 22.482], [9.526, 9.37, 20.578], [8.177, 2.418, 24.441], [8.222, 7.664, 22.482], [3.087, 0.768, 20.22], [4.542, 4.327, 13.538], [6.808, 2.416, 22.966], [6.789, 0.62, 18.841], [0.6, 8.897, 17.121], [4.403, 4.157, 18.786], [2.971, 0.666, 22.478], [5.693, 0.666, 22.674], [9.474, 0.664, 24.065], [0.442, 0.666, 22.67], [1.556, 5.917, 22.96], [3.28, 7.816, 20.354], [5.368, 2.415, 24.491], [6.809, 9.415, 22.964], [8.26, 0.554, 20.319], [5.695, 7.665, 22.673], [9.471, 4.165, 24.068], [8.177, 9.418, 24.439], [8.176, 7.716, 20.389], [2.968, 4.166, 22.48], [0.118, 5.916, 24.489], [2.159, 8.696, 10.413], [0.046, 2.103, 17.993], [7.142, 3.27, 11.755], [1.92, 2.511, 20.794], [4.309, 6.002, 20.624], [2.347, 0.522, 13.952], [8.412, 2.687, 11.006], [2.011, 9.472, 15.286], [6.54, 9.431, 17.304], [7.103, 4.067, 18.9], [9.522, 7.499, 18.688], [5.951, 9.357, 13.286], [2.582, 5.821, 12.348], [9.011, 5.794, 16.264], [4.472, 2.348, 20.697], [8.961, 2.806, 17.054], [1.357, 5.573, 14.624], [3.99, 1.54, 18.374], [3.109, 5.845, 14.274], [9.969, 7.382, 16.482], [6.317, 4.986, 13.024], [4.16, 9.506, 19.93], [1.219, 6.045, 17.508], [5.262, 6.706, 13.924], [7.983, 6.068, 12.82], [3.488, 8.375, 13.877], [1.539, 7.717, 19.394], [9.822, 2.545, 11.138]]}, "run_times": ["melt and quench of 2 cells with the learned potential PET-MAD, 64 runs (172 atoms): 2,895 to 4,950 s each on 4 vCPUs (AMD EPYC, Intel Xeon).", "r²SCAN relaxation, 128 runs (172 atoms): 465 to 4,455 s each on 16 vCPUs (AMD EPYC, Intel Xeon).", "HSE06 single point, 4 runs (172 atoms): 569 to 924 s each on 16 vCPUs (AMD EPYC)."]}